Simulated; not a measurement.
{"series": "A free film of Hf0.5Zr0.5O2, 6 layers of cations thick, with 4 in each, at its crystal's own lattice, doped with 1 × (2 La for Hf and 1 O vacancy) in the cell", "what_changes": "the phase and its face", "about": "These values are gathered from the members' own records, and the series may have further members that aren't given here. A pair of members is compared in the methods that have both. The methods disagree on it if two put it in opposite orders, each by more than any stated margin, and it's otherwise too close to tell if one is within that margin. Signs are counted likewise. A percentage is null where the mean size is within the margin. Agreement between methods doesn't show that they're right.", "quantities": [{"quantity": "the segregation energy from the middle to the top layer, in eV for each atom of the first-named dopant", "methods_and_checks": ["Single points, in VASP unless another code is named, on r²SCAN+rVV10 structures that the learned potential PET-MAD searched, at 0 K with static nuclei. One-shot HSE06 is HSE06's energy and levels on r²SCAN+rVV10's orbitals, without self-consistency. Each member is in the lowest form that was found to keep its phase and its dopants' depth, and their sites in those needn't be alike. r²SCAN+rVV10's segregation energies, against 4 estimated from annealed surfaces (Y in ZrO2 and Al2O3, Ca in MgO and Mg in Al2O3): 143% off on average (our mark is 50%), and 3 are too large in size; 4 of 4 have the right sign. This missed our marks. Their trends across dopants, and the solution energies, are unchecked. A search with twice the effort, from another seed, found a lower form, by over 0.05 eV a cell, in 3 of 35 of the dopants' depths that keep their phase. The largest gain was 1.05 eV a cell, or 70% of their mean solution energy."], "members": [{"member": "antipolar orthorhombic (Pbca), (001)", "note": "Its record lists doubts. With the dopants in the top layer, a film of the same atoms with flat faces lies 0.54 eV a cell lower in r²SCAN+rVV10, so the values there hold only while the faces stay grooved. With the dopants in the second layer, a film of the same atoms with flat faces lies 0.6 eV a cell lower in r²SCAN+rVV10, so the values there hold only while the faces stay grooved. Both faces are grooved, as each outer plane has only half of its cations, in ridges. The layers here are equal groups of cations in order of height, so the top one is the ridge and half of the plane under it, and the second has the rest of that plane and half of the next. The middle has that one's other half, so a dopant there can lie as near a face as one in the second layer. Depths count from halfway up the ridge.", "r²SCAN+rVV10": -1.116, "r²SCAN": -1.042, "PBEsol": -0.949, "LDA": -1.023, "one-shot HSE06": -0.964}, {"member": "monoclinic (P2₁/c), (-111)", "note": "Its record lists doubts. With the dopants in the second layer, the O vacancy has ended at or partly at the top face, so the values there include its own segregation.", "r²SCAN+rVV10": -1.502, "r²SCAN": -1.504, "PBEsol": -1.427, "LDA": -1.463, "one-shot HSE06": -1.537}, {"member": "monoclinic (P2₁/c), (001)", "note": "Its record lists doubts.", "r²SCAN+rVV10": -1.304, "r²SCAN": -1.267, "PBEsol": -1.211, "LDA": -1.307, "one-shot HSE06": -1.215}, {"member": "monoclinic (P2₁/c), (111)", "r²SCAN+rVV10": -1.625, "r²SCAN": -1.597, "PBEsol": -1.531, "LDA": -1.616, "one-shot HSE06": -1.629}, {"member": "polar orthorhombic (Pca2₁), (001), with 2 × (OH⁻ added on the polarisation's positive face and H⁺ added on its negative one)", "note": "Its record lists doubts. With the dopants in the middle, the bonds of a face's layer change by 0.49 Å, though the film passes our mark, so the values that count from it include that rearrangement. Its top is the polarisation's negative face.", "r²SCAN+rVV10": -0.928, "r²SCAN": -0.889, "PBEsol": -0.752, "LDA": -0.787, "one-shot HSE06": -0.864}, {"member": "polar orthorhombic (Pca2₁), (010)", "note": "Its record lists doubts.", "r²SCAN+rVV10": -0.751, "r²SCAN": -0.694, "PBEsol": -0.515, "LDA": -0.551, "one-shot HSE06": -0.59}, {"member": "polar orthorhombic (Pca2₁), (100)", "note": "Its record lists doubts.", "r²SCAN+rVV10": -1.349, "r²SCAN": -1.318, "PBEsol": -1.184, "LDA": -1.228, "one-shot HSE06": -1.288}, {"member": "polar orthorhombic (Pca2₁), (111), with 1 × (OH⁻ added on the polarisation's positive face and H⁺ added on its negative one)", "note": "Its record lists doubts. Its top is the polarisation's negative face.", "r²SCAN+rVV10": -1.11, "r²SCAN": -1.052, "PBEsol": -0.959, "LDA": -1.015, "one-shot HSE06": -0.989}, {"member": "tetragonal (P4₂/nmc), (101)", "note": "The film leaves its phase with the dopants in the middle, so no value here counts from that. The undoped film may have such a lower form too, whether or not its own record has found one, so this doesn't show that the dopants cause it."}], "agreement": {"margin": 0.03, "all methods": {"on_each_member's_sign": {"agree": 8, "disagree": 0}, "on_each_pair's_order": {"agree": 26, "disagree": 1, "too_close_to_tell": 1}}, "r²SCAN against r²SCAN+rVV10": {"on_each_member's_sign": {"agree": 8, "disagree": 0}, "on_each_pair's_order": {"agree": 27, "disagree": 0, "too_close_to_tell": 1}, "mean_difference": 0.0403, "mean_absolute_difference_as_percent_of_the_mean_size": 3.4, "mean_absolute_difference_in_changes_between_members_as_percent_of_their_mean_size": 7.7}, "PBEsol against r²SCAN+rVV10": {"on_each_member's_sign": {"agree": 8, "disagree": 0}, "on_each_pair's_order": {"agree": 26, "disagree": 0, "too_close_to_tell": 2}, "mean_difference": 0.145, "mean_absolute_difference_as_percent_of_the_mean_size": 11.9, "mean_absolute_difference_in_changes_between_members_as_percent_of_their_mean_size": 17.9}, "LDA against r²SCAN+rVV10": {"on_each_member's_sign": {"agree": 8, "disagree": 0}, "on_each_pair's_order": {"agree": 26, "disagree": 1, "too_close_to_tell": 1}, "mean_difference": 0.0869, "mean_absolute_difference_as_percent_of_the_mean_size": 7.2, "mean_absolute_difference_in_changes_between_members_as_percent_of_their_mean_size": 23.5}, "one-shot HSE06 against r²SCAN+rVV10": {"on_each_member's_sign": {"agree": 8, "disagree": 0}, "on_each_pair's_order": {"agree": 27, "disagree": 0, "too_close_to_tell": 1}, "mean_difference": 0.0761, "mean_absolute_difference_as_percent_of_the_mean_size": 7.1, "mean_absolute_difference_in_changes_between_members_as_percent_of_their_mean_size": 23.8}}}, {"quantity": "the segregation energy from the middle to the second layer, in eV for each atom of the first-named dopant", "methods_and_checks": ["Single points, in VASP unless another code is named, on r²SCAN+rVV10 structures that the learned potential PET-MAD searched, at 0 K with static nuclei. One-shot HSE06 is HSE06's energy and levels on r²SCAN+rVV10's orbitals, without self-consistency. Each member is in the lowest form that was found to keep its phase and its dopants' depth, and their sites in those needn't be alike. r²SCAN+rVV10's segregation energies, against 4 estimated from annealed surfaces (Y in ZrO2 and Al2O3, Ca in MgO and Mg in Al2O3): 143% off on average (our mark is 50%), and 3 are too large in size; 4 of 4 have the right sign. This missed our marks. Their trends across dopants, and the solution energies, are unchecked. A search with twice the effort, from another seed, found a lower form, by over 0.05 eV a cell, in 3 of 35 of the dopants' depths that keep their phase. The largest gain was 1.05 eV a cell, or 70% of their mean solution energy."], "members": [{"member": "antipolar orthorhombic (Pbca), (001)", "note": "Its record lists doubts. With the dopants in the top layer, a film of the same atoms with flat faces lies 0.54 eV a cell lower in r²SCAN+rVV10, so the values there hold only while the faces stay grooved. With the dopants in the second layer, a film of the same atoms with flat faces lies 0.6 eV a cell lower in r²SCAN+rVV10, so the values there hold only while the faces stay grooved. Both faces are grooved, as each outer plane has only half of its cations, in ridges. The layers here are equal groups of cations in order of height, so the top one is the ridge and half of the plane under it, and the second has the rest of that plane and half of the next. The middle has that one's other half, so a dopant there can lie as near a face as one in the second layer. Depths count from halfway up the ridge.", "r²SCAN+rVV10": -0.353, "r²SCAN": -0.375, "PBEsol": -0.208, "LDA": -0.076, "one-shot HSE06": -0.346}, {"member": "monoclinic (P2₁/c), (-111)", "note": "Its record lists doubts. With the dopants in the second layer, the O vacancy has ended at or partly at the top face, so the values there include its own segregation.", "r²SCAN+rVV10": -0.357, "r²SCAN": -0.322, "PBEsol": -0.365, "LDA": -0.465, "one-shot HSE06": -0.365}, {"member": "monoclinic (P2₁/c), (001)", "note": "Its record lists doubts.", "r²SCAN+rVV10": -0.708, "r²SCAN": -0.714, "PBEsol": -0.734, "LDA": -0.736, "one-shot HSE06": -0.757}, {"member": "monoclinic (P2₁/c), (111)", "r²SCAN+rVV10": -0.733, "r²SCAN": -0.726, "PBEsol": -0.715, "LDA": -0.75, "one-shot HSE06": -0.753}, {"member": "polar orthorhombic (Pca2₁), (010)", "note": "Its record lists doubts.", "r²SCAN+rVV10": -0.526, "r²SCAN": -0.561, "PBEsol": -0.473, "LDA": -0.397, "one-shot HSE06": -0.606}, {"member": "polar orthorhombic (Pca2₁), (100)", "note": "Its record lists doubts.", "r²SCAN+rVV10": -0.66, "r²SCAN": -0.678, "PBEsol": -0.705, "LDA": -0.708, "one-shot HSE06": -0.794}, {"member": "tetragonal (P4₂/nmc), (101)", "note": "The film leaves its phase with the dopants in the middle, so no value here counts from that. The undoped film may have such a lower form too, whether or not its own record has found one, so this doesn't show that the dopants cause it."}], "agreement": {"margin": 0.03, "all methods": {"on_each_member's_sign": {"agree": 6, "disagree": 0}, "on_each_pair's_order": {"agree": 10, "disagree": 4, "too_close_to_tell": 1}}, "r²SCAN against r²SCAN+rVV10": {"on_each_member's_sign": {"agree": 6, "disagree": 0}, "on_each_pair's_order": {"agree": 13, "disagree": 0, "too_close_to_tell": 2}, "mean_difference": -0.0065, "mean_absolute_difference_as_percent_of_the_mean_size": 3.7, "mean_absolute_difference_in_changes_between_members_as_percent_of_their_mean_size": 14.5}, "PBEsol against r²SCAN+rVV10": {"on_each_member's_sign": {"agree": 6, "disagree": 0}, "on_each_pair's_order": {"agree": 11, "disagree": 0, "too_close_to_tell": 4}, "mean_difference": 0.0228, "mean_absolute_difference_as_percent_of_the_mean_size": 8.8, "mean_absolute_difference_in_changes_between_members_as_percent_of_their_mean_size": 39.3}, "LDA against r²SCAN+rVV10": {"on_each_member's_sign": {"agree": 6, "disagree": 0}, "on_each_pair's_order": {"agree": 11, "disagree": 1, "too_close_to_tell": 3}, "mean_difference": 0.0342, "mean_absolute_difference_as_percent_of_the_mean_size": 18.2, "mean_absolute_difference_in_changes_between_members_as_percent_of_their_mean_size": 79.9}, "one-shot HSE06 against r²SCAN+rVV10": {"on_each_member's_sign": {"agree": 6, "disagree": 0}, "on_each_pair's_order": {"agree": 11, "disagree": 2, "too_close_to_tell": 2}, "mean_difference": -0.0473, "mean_absolute_difference_as_percent_of_the_mean_size": 8.9, "mean_absolute_difference_in_changes_between_members_as_percent_of_their_mean_size": 30.8}}}, {"quantity": "the segregation energy from the second to the top layer, in eV for each atom of the first-named dopant", "methods_and_checks": ["Single points, in VASP unless another code is named, on r²SCAN+rVV10 structures that the learned potential PET-MAD searched, at 0 K with static nuclei. One-shot HSE06 is HSE06's energy and levels on r²SCAN+rVV10's orbitals, without self-consistency. Each member is in the lowest form that was found to keep its phase and its dopants' depth, and their sites in those needn't be alike. r²SCAN+rVV10's segregation energies, against 4 estimated from annealed surfaces (Y in ZrO2 and Al2O3, Ca in MgO and Mg in Al2O3): 143% off on average (our mark is 50%), and 3 are too large in size; 4 of 4 have the right sign. This missed our marks. Their trends across dopants, and the solution energies, are unchecked. A search with twice the effort, from another seed, found a lower form, by over 0.05 eV a cell, in 3 of 35 of the dopants' depths that keep their phase. The largest gain was 1.05 eV a cell, or 70% of their mean solution energy."], "members": [{"member": "antipolar orthorhombic (Pbca), (001)", "note": "Its record lists doubts. With the dopants in the top layer, a film of the same atoms with flat faces lies 0.54 eV a cell lower in r²SCAN+rVV10, so the values there hold only while the faces stay grooved. With the dopants in the second layer, a film of the same atoms with flat faces lies 0.6 eV a cell lower in r²SCAN+rVV10, so the values there hold only while the faces stay grooved. Both faces are grooved, as each outer plane has only half of its cations, in ridges. The layers here are equal groups of cations in order of height, so the top one is the ridge and half of the plane under it, and the second has the rest of that plane and half of the next. The middle has that one's other half, so a dopant there can lie as near a face as one in the second layer. Depths count from halfway up the ridge.", "r²SCAN+rVV10": -0.763, "r²SCAN": -0.667, "PBEsol": -0.741, "LDA": -0.947, "one-shot HSE06": -0.617}, {"member": "monoclinic (P2₁/c), (-111)", "note": "Its record lists doubts. With the dopants in the second layer, the O vacancy has ended at or partly at the top face, so the values there include its own segregation.", "r²SCAN+rVV10": -1.145, "r²SCAN": -1.182, "PBEsol": -1.062, "LDA": -0.997, "one-shot HSE06": -1.173}, {"member": "monoclinic (P2₁/c), (001)", "note": "Its record lists doubts.", "r²SCAN+rVV10": -0.596, "r²SCAN": -0.554, "PBEsol": -0.477, "LDA": -0.571, "one-shot HSE06": -0.458}, {"member": "monoclinic (P2₁/c), (111)", "r²SCAN+rVV10": -0.892, "r²SCAN": -0.872, "PBEsol": -0.816, "LDA": -0.866, "one-shot HSE06": -0.875}, {"member": "polar orthorhombic (Pca2₁), (010)", "note": "Its record lists doubts.", "r²SCAN+rVV10": -0.224, "r²SCAN": -0.133, "PBEsol": -0.042, "LDA": -0.154, "one-shot HSE06": 0.017}, {"member": "polar orthorhombic (Pca2₁), (100)", "note": "Its record lists doubts.", "r²SCAN+rVV10": -0.689, "r²SCAN": -0.64, "PBEsol": -0.479, "LDA": -0.52, "one-shot HSE06": -0.494}, {"member": "tetragonal (P4₂/nmc), (101)", "note": "The film leaves its phase with the dopants in the middle, so no value here counts from that. The undoped film may have such a lower form too, whether or not its own record has found one, so this doesn't show that the dopants cause it.", "r²SCAN+rVV10": -0.72, "r²SCAN": -0.69, "PBEsol": -0.614, "LDA": -0.667, "one-shot HSE06": -0.689}], "agreement": {"margin": 0.03, "all methods": {"on_each_member's_sign": {"agree": 6, "disagree": 0, "too_close_to_tell": 1}, "on_each_pair's_order": {"agree": 17, "disagree": 3, "too_close_to_tell": 1}}, "r²SCAN against r²SCAN+rVV10": {"on_each_member's_sign": {"agree": 7, "disagree": 0}, "on_each_pair's_order": {"agree": 19, "disagree": 0, "too_close_to_tell": 2}, "mean_difference": 0.0416, "mean_absolute_difference_as_percent_of_the_mean_size": 7.3, "mean_absolute_difference_in_changes_between_members_as_percent_of_their_mean_size": 16.3}, "PBEsol against r²SCAN+rVV10": {"on_each_member's_sign": {"agree": 7, "disagree": 0}, "on_each_pair's_order": {"agree": 20, "disagree": 0, "too_close_to_tell": 1}, "mean_difference": 0.114, "mean_absolute_difference_as_percent_of_the_mean_size": 15.9, "mean_absolute_difference_in_changes_between_members_as_percent_of_their_mean_size": 23.7}, "LDA against r²SCAN+rVV10": {"on_each_member's_sign": {"agree": 7, "disagree": 0}, "on_each_pair's_order": {"agree": 19, "disagree": 2}, "mean_difference": 0.0439, "mean_absolute_difference_as_percent_of_the_mean_size": 13.4, "mean_absolute_difference_in_changes_between_members_as_percent_of_their_mean_size": 39.3}, "one-shot HSE06 against r²SCAN+rVV10": {"on_each_member's_sign": {"agree": 6, "disagree": 0, "too_close_to_tell": 1}, "on_each_pair's_order": {"agree": 20, "disagree": 1}, "mean_difference": 0.106, "mean_absolute_difference_as_percent_of_the_mean_size": 15.8, "mean_absolute_difference_in_changes_between_members_as_percent_of_their_mean_size": 37.3}}}, {"quantity": "the solution energy in the middle, against the dopants' and the host's own compounds, in eV for each atom of the first-named dopant", "methods_and_checks": ["Single points, in VASP unless another code is named, on r²SCAN+rVV10 structures that the learned potential PET-MAD searched, at 0 K with static nuclei. One-shot HSE06 is HSE06's energy and levels on r²SCAN+rVV10's orbitals, without self-consistency. Each member is in the lowest form that was found to keep its phase and its dopants' depth, and their sites in those needn't be alike. r²SCAN+rVV10's segregation energies, against 4 estimated from annealed surfaces (Y in ZrO2 and Al2O3, Ca in MgO and Mg in Al2O3): 143% off on average (our mark is 50%), and 3 are too large in size; 4 of 4 have the right sign. This missed our marks. Their trends across dopants, and the solution energies, are unchecked. A search with twice the effort, from another seed, found a lower form, by over 0.05 eV a cell, in 3 of 35 of the dopants' depths that keep their phase. The largest gain was 1.05 eV a cell, or 70% of their mean solution energy."], "members": [{"member": "antipolar orthorhombic (Pbca), (001)", "note": "Its record lists doubts. With the dopants in the top layer, a film of the same atoms with flat faces lies 0.54 eV a cell lower in r²SCAN+rVV10, so the values there hold only while the faces stay grooved. With the dopants in the second layer, a film of the same atoms with flat faces lies 0.6 eV a cell lower in r²SCAN+rVV10, so the values there hold only while the faces stay grooved. Both faces are grooved, as each outer plane has only half of its cations, in ridges. The layers here are equal groups of cations in order of height, so the top one is the ridge and half of the plane under it, and the second has the rest of that plane and half of the next. The middle has that one's other half, so a dopant there can lie as near a face as one in the second layer. Depths count from halfway up the ridge.", "r²SCAN+rVV10": 0.572, "r²SCAN": 0.539, "PBEsol": 0.424, "LDA": 0.37, "one-shot HSE06": 0.446}, {"member": "monoclinic (P2₁/c), (-111)", "note": "Its record lists doubts. With the dopants in the second layer, the O vacancy has ended at or partly at the top face, so the values there include its own segregation.", "r²SCAN+rVV10": 0.991, "r²SCAN": 1.017, "PBEsol": 0.893, "LDA": 0.825, "one-shot HSE06": 0.987}, {"member": "monoclinic (P2₁/c), (001)", "note": "Its record lists doubts.", "r²SCAN+rVV10": 0.456, "r²SCAN": 0.479, "PBEsol": 0.389, "LDA": 0.308, "one-shot HSE06": 0.417}, {"member": "monoclinic (P2₁/c), (111)", "r²SCAN+rVV10": 0.834, "r²SCAN": 0.81, "PBEsol": 0.78, "LDA": 0.815, "one-shot HSE06": 0.791}, {"member": "polar orthorhombic (Pca2₁), (001), with 2 × (OH⁻ added on the polarisation's positive face and H⁺ added on its negative one)", "note": "Its record lists doubts. With the dopants in the middle, the bonds of a face's layer change by 0.49 Å, though the film passes our mark, so the values that count from it include that rearrangement. Its top is the polarisation's negative face.", "r²SCAN+rVV10": 0.177, "r²SCAN": 0.144, "PBEsol": 0.046, "LDA": 0.014, "one-shot HSE06": 0.061}, {"member": "polar orthorhombic (Pca2₁), (010)", "note": "Its record lists doubts.", "r²SCAN+rVV10": 0.08, "r²SCAN": 0.081, "PBEsol": -0.03, "LDA": -0.101, "one-shot HSE06": 0.027}, {"member": "polar orthorhombic (Pca2₁), (100)", "note": "Its record lists doubts.", "r²SCAN+rVV10": 0.875, "r²SCAN": 0.879, "PBEsol": 0.71, "LDA": 0.647, "one-shot HSE06": 0.852}, {"member": "polar orthorhombic (Pca2₁), (111), with 1 × (OH⁻ added on the polarisation's positive face and H⁺ added on its negative one)", "note": "Its record lists doubts. Its top is the polarisation's negative face.", "r²SCAN+rVV10": 0.36, "r²SCAN": 0.328, "PBEsol": 0.218, "LDA": 0.147, "one-shot HSE06": 0.236}, {"member": "tetragonal (P4₂/nmc), (101)", "note": "The film leaves its phase with the dopants in the middle, so no value here counts from that. The undoped film may have such a lower form too, whether or not its own record has found one, so this doesn't show that the dopants cause it."}], "agreement": {"margin": 0.03, "all methods": {"on_each_member's_sign": {"agree": 6, "disagree": 1, "too_close_to_tell": 1}, "on_each_pair's_order": {"agree": 25, "disagree": 1, "too_close_to_tell": 2}}, "r²SCAN against r²SCAN+rVV10": {"on_each_member's_sign": {"agree": 8, "disagree": 0}, "on_each_pair's_order": {"agree": 28, "disagree": 0}, "mean_difference": -0.0085, "mean_absolute_difference_as_percent_of_the_mean_size": 4.1, "mean_absolute_difference_in_changes_between_members_as_percent_of_their_mean_size": 7.2}, "PBEsol against r²SCAN+rVV10": {"on_each_member's_sign": {"agree": 7, "disagree": 0, "too_close_to_tell": 1}, "on_each_pair's_order": {"agree": 27, "disagree": 1}, "mean_difference": -0.114, "mean_absolute_difference_as_percent_of_the_mean_size": 21.1, "mean_absolute_difference_in_changes_between_members_as_percent_of_their_mean_size": 11.7}, "LDA against r²SCAN+rVV10": {"on_each_member's_sign": {"agree": 6, "disagree": 1, "too_close_to_tell": 1}, "on_each_pair's_order": {"agree": 26, "disagree": 1, "too_close_to_tell": 1}, "mean_difference": -0.165, "mean_absolute_difference_as_percent_of_the_mean_size": 30.4, "mean_absolute_difference_in_changes_between_members_as_percent_of_their_mean_size": 16.8}, "one-shot HSE06 against r²SCAN+rVV10": {"on_each_member's_sign": {"agree": 7, "disagree": 0, "too_close_to_tell": 1}, "on_each_pair's_order": {"agree": 27, "disagree": 0, "too_close_to_tell": 1}, "mean_difference": -0.066, "mean_absolute_difference_as_percent_of_the_mean_size": 12.2, "mean_absolute_difference_in_changes_between_members_as_percent_of_their_mean_size": 14.0}}}, {"quantity": "the solution energy in the top layer, against the dopants' and the host's own compounds, in eV for each atom of the first-named dopant", "methods_and_checks": ["Single points, in VASP unless another code is named, on r²SCAN+rVV10 structures that the learned potential PET-MAD searched, at 0 K with static nuclei. One-shot HSE06 is HSE06's energy and levels on r²SCAN+rVV10's orbitals, without self-consistency. Each member is in the lowest form that was found to keep its phase and its dopants' depth, and their sites in those needn't be alike. r²SCAN+rVV10's segregation energies, against 4 estimated from annealed surfaces (Y in ZrO2 and Al2O3, Ca in MgO and Mg in Al2O3): 143% off on average (our mark is 50%), and 3 are too large in size; 4 of 4 have the right sign. This missed our marks. Their trends across dopants, and the solution energies, are unchecked. A search with twice the effort, from another seed, found a lower form, by over 0.05 eV a cell, in 3 of 35 of the dopants' depths that keep their phase. The largest gain was 1.05 eV a cell, or 70% of their mean solution energy."], "members": [{"member": "antipolar orthorhombic (Pbca), (001)", "note": "Its record lists doubts. With the dopants in the top layer, a film of the same atoms with flat faces lies 0.54 eV a cell lower in r²SCAN+rVV10, so the values there hold only while the faces stay grooved. With the dopants in the second layer, a film of the same atoms with flat faces lies 0.6 eV a cell lower in r²SCAN+rVV10, so the values there hold only while the faces stay grooved. Both faces are grooved, as each outer plane has only half of its cations, in ridges. The layers here are equal groups of cations in order of height, so the top one is the ridge and half of the plane under it, and the second has the rest of that plane and half of the next. The middle has that one's other half, so a dopant there can lie as near a face as one in the second layer. Depths count from halfway up the ridge.", "r²SCAN+rVV10": -0.544, "r²SCAN": -0.503, "PBEsol": -0.525, "LDA": -0.653, "one-shot HSE06": -0.518}, {"member": "monoclinic (P2₁/c), (-111)", "note": "Its record lists doubts. With the dopants in the second layer, the O vacancy has ended at or partly at the top face, so the values there include its own segregation.", "r²SCAN+rVV10": -0.511, "r²SCAN": -0.487, "PBEsol": -0.534, "LDA": -0.637, "one-shot HSE06": -0.55}, {"member": "monoclinic (P2₁/c), (001)", "note": "Its record lists doubts.", "r²SCAN+rVV10": -0.849, "r²SCAN": -0.788, "PBEsol": -0.822, "LDA": -0.999, "one-shot HSE06": -0.798}, {"member": "monoclinic (P2₁/c), (111)", "r²SCAN+rVV10": -0.791, "r²SCAN": -0.787, "PBEsol": -0.751, "LDA": -0.801, "one-shot HSE06": -0.838}, {"member": "polar orthorhombic (Pca2₁), (001), with 2 × (OH⁻ added on the polarisation's positive face and H⁺ added on its negative one)", "note": "Its record lists doubts. With the dopants in the middle, the bonds of a face's layer change by 0.49 Å, though the film passes our mark, so the values that count from it include that rearrangement. Its top is the polarisation's negative face.", "r²SCAN+rVV10": -0.751, "r²SCAN": -0.744, "PBEsol": -0.707, "LDA": -0.773, "one-shot HSE06": -0.803}, {"member": "polar orthorhombic (Pca2₁), (010)", "note": "Its record lists doubts.", "r²SCAN+rVV10": -0.67, "r²SCAN": -0.612, "PBEsol": -0.546, "LDA": -0.652, "one-shot HSE06": -0.563}, {"member": "polar orthorhombic (Pca2₁), (100)", "note": "Its record lists doubts.", "r²SCAN+rVV10": -0.474, "r²SCAN": -0.439, "PBEsol": -0.473, "LDA": -0.581, "one-shot HSE06": -0.436}, {"member": "polar orthorhombic (Pca2₁), (111), with 1 × (OH⁻ added on the polarisation's positive face and H⁺ added on its negative one)", "note": "Its record lists doubts. Its top is the polarisation's negative face.", "r²SCAN+rVV10": -0.75, "r²SCAN": -0.725, "PBEsol": -0.742, "LDA": -0.868, "one-shot HSE06": -0.753}, {"member": "tetragonal (P4₂/nmc), (101)", "note": "The film leaves its phase with the dopants in the middle, so no value here counts from that. The undoped film may have such a lower form too, whether or not its own record has found one, so this doesn't show that the dopants cause it.", "r²SCAN+rVV10": -1.101, "r²SCAN": -1.107, "PBEsol": -1.106, "LDA": -1.195, "one-shot HSE06": -1.194}], "agreement": {"margin": 0.03, "all methods": {"on_each_member's_sign": {"agree": 9, "disagree": 0}, "on_each_pair's_order": {"agree": 28, "disagree": 4, "too_close_to_tell": 4}}, "r²SCAN against r²SCAN+rVV10": {"on_each_member's_sign": {"agree": 9, "disagree": 0}, "on_each_pair's_order": {"agree": 33, "disagree": 0, "too_close_to_tell": 3}, "mean_difference": 0.0277, "mean_absolute_difference_as_percent_of_the_mean_size": 4.1, "mean_absolute_difference_in_changes_between_members_as_percent_of_their_mean_size": 12.4}, "PBEsol against r²SCAN+rVV10": {"on_each_member's_sign": {"agree": 9, "disagree": 0}, "on_each_pair's_order": {"agree": 31, "disagree": 0, "too_close_to_tell": 5}, "mean_difference": 0.0261, "mean_absolute_difference_as_percent_of_the_mean_size": 4.5, "mean_absolute_difference_in_changes_between_members_as_percent_of_their_mean_size": 20.3}, "LDA against r²SCAN+rVV10": {"on_each_member's_sign": {"agree": 9, "disagree": 0}, "on_each_pair's_order": {"agree": 30, "disagree": 1, "too_close_to_tell": 5}, "mean_difference": -0.0798, "mean_absolute_difference_as_percent_of_the_mean_size": 11.7, "mean_absolute_difference_in_changes_between_members_as_percent_of_their_mean_size": 29.9}, "one-shot HSE06 against r²SCAN+rVV10": {"on_each_member's_sign": {"agree": 9, "disagree": 0}, "on_each_pair's_order": {"agree": 31, "disagree": 2, "too_close_to_tell": 3}, "mean_difference": -0.00133, "mean_absolute_difference_as_percent_of_the_mean_size": 7.1, "mean_absolute_difference_in_changes_between_members_as_percent_of_their_mean_size": 32.8}}}, {"quantity": "the change in the top's vacuum level over the bottom's, with the dopants in the top layer, in eV", "methods_and_checks": [{"for": ["antipolar orthorhombic (Pbca), (001)", "monoclinic (P2₁/c), (-111)", "monoclinic (P2₁/c), (001)", "monoclinic (P2₁/c), (111)", "polar orthorhombic (Pca2₁), (010)", "polar orthorhombic (Pca2₁), (100)", "tetragonal (P4₂/nmc), (101)"], "about": "Single points, in VASP unless another code is named, on r²SCAN+rVV10 structures that the learned potential PET-MAD searched, at 0 K with static nuclei. One-shot HSE06 is HSE06's energy and levels on r²SCAN+rVV10's orbitals, without self-consistency. Each member is in the lowest form that was found to keep its phase and its dopants' depth, and their sites in those needn't be alike. It hasn't been checked against measurements. A search with twice the effort, from another seed, found a lower form, by over 0.05 eV a cell, in 3 of 35 of the dopants' depths that keep their phase. The largest gain was 1.05 eV a cell, or 70% of their mean solution energy. A doped film often has several nearly tied forms, and which is lowest can change the vacuum's step by 1 eV, or as much as its whole size."}, {"for": ["polar orthorhombic (Pca2₁), (001), with 2 × (OH⁻ added on the polarisation's positive face and H⁺ added on its negative one)", "polar orthorhombic (Pca2₁), (111), with 1 × (OH⁻ added on the polarisation's positive face and H⁺ added on its negative one)"], "about": "Single points, in VASP unless another code is named, on r²SCAN+rVV10 structures that the learned potential PET-MAD searched, at 0 K with static nuclei. One-shot HSE06 is HSE06's energy and levels on r²SCAN+rVV10's orbitals, without self-consistency. Each member is in the lowest form that was found to keep its phase and its dopants' depth, and their sites in those needn't be alike. It hasn't been checked against measurements. A search with twice the effort, from another seed, found a lower form, by over 0.05 eV a cell, in 3 of 35 of the dopants' depths that keep their phase. The largest gain was 1.05 eV a cell, or 70% of their mean solution energy. With hydrogen on the faces, the levels depend on which of several nearly tied arrangements is lowest. In 33 of our first 94 watered films with several forms, those within 0.1 eV of each other differed by over 0.5 eV in the vacuum's step, and by up to 1.9 eV, or 30% of an ionisation energy. A doped film often has several nearly tied forms, and which is lowest can change the vacuum's step by 1 eV, or as much as its whole size."}], "members": [{"member": "antipolar orthorhombic (Pbca), (001)", "note": "Its record lists doubts. With the dopants in the top layer, a film of the same atoms with flat faces lies 0.54 eV a cell lower in r²SCAN+rVV10, so the values there hold only while the faces stay grooved. With the dopants in the second layer, a film of the same atoms with flat faces lies 0.6 eV a cell lower in r²SCAN+rVV10, so the values there hold only while the faces stay grooved. Both faces are grooved, as each outer plane has only half of its cations, in ridges. The layers here are equal groups of cations in order of height, so the top one is the ridge and half of the plane under it, and the second has the rest of that plane and half of the next. The middle has that one's other half, so a dopant there can lie as near a face as one in the second layer. Depths count from halfway up the ridge.", "r²SCAN+rVV10": -2.28, "r²SCAN": -2.29, "PBEsol": -2.14, "LDA": -2.15}, {"member": "monoclinic (P2₁/c), (-111)", "note": "Its record lists doubts. With the dopants in the second layer, the O vacancy has ended at or partly at the top face, so the values there include its own segregation.", "PBEsol": -1.53, "LDA": -1.54}, {"member": "monoclinic (P2₁/c), (001)", "note": "Its record lists doubts. "}, {"member": "monoclinic (P2₁/c), (111)", "r²SCAN+rVV10": -0.59, "r²SCAN": -0.59, "PBEsol": -0.58, "LDA": -0.58}, {"member": "polar orthorhombic (Pca2₁), (001), with 2 × (OH⁻ added on the polarisation's positive face and H⁺ added on its negative one)", "note": "Its record lists doubts. With the dopants in the middle, the bonds of a face's layer change by 0.49 Å, though the film passes our mark, so the values that count from it include that rearrangement. Its top is the polarisation's negative face.", "r²SCAN+rVV10": -0.34, "r²SCAN": -0.34, "PBEsol": -0.34, "LDA": -0.34}, {"member": "polar orthorhombic (Pca2₁), (010)", "note": "Its record lists doubts.", "r²SCAN+rVV10": -2.21, "r²SCAN": -2.22, "PBEsol": -2.06, "LDA": -2.06}, {"member": "polar orthorhombic (Pca2₁), (100)", "note": "Its record lists doubts.", "r²SCAN+rVV10": -1.91, "r²SCAN": -1.92, "PBEsol": -1.83, "LDA": -1.83}, {"member": "polar orthorhombic (Pca2₁), (111), with 1 × (OH⁻ added on the polarisation's positive face and H⁺ added on its negative one)", "note": "Its record lists doubts. Its top is the polarisation's negative face.", "r²SCAN+rVV10": -0.6, "r²SCAN": -0.6, "PBEsol": -0.59, "LDA": -0.6}, {"member": "tetragonal (P4₂/nmc), (101)", "note": "The film leaves its phase with the dopants in the middle, so no value here counts from that. The undoped film may have such a lower form too, whether or not its own record has found one, so this doesn't show that the dopants cause it.", "r²SCAN+rVV10": -0.44, "r²SCAN": -0.44, "PBEsol": -0.44, "LDA": -0.46}]}, {"quantity": "the segregation energy from the middle to the bottom layer, in eV for each atom of the first-named dopant", "methods_and_checks": ["Single points, in VASP unless another code is named, on r²SCAN+rVV10 structures that the learned potential PET-MAD searched, at 0 K with static nuclei. One-shot HSE06 is HSE06's energy and levels on r²SCAN+rVV10's orbitals, without self-consistency. Each member is in the lowest form that was found to keep its phase and its dopants' depth, and their sites in those needn't be alike. r²SCAN+rVV10's segregation energies, against 4 estimated from annealed surfaces (Y in ZrO2 and Al2O3, Ca in MgO and Mg in Al2O3): 143% off on average (our mark is 50%), and 3 are too large in size; 4 of 4 have the right sign. This missed our marks. Their trends across dopants, and the solution energies, are unchecked. A search with twice the effort, from another seed, found a lower form, by over 0.05 eV a cell, in 3 of 35 of the dopants' depths that keep their phase. The largest gain was 1.05 eV a cell, or 70% of their mean solution energy."], "members": [{"member": "polar orthorhombic (Pca2₁), (001), with 2 × (OH⁻ added on the polarisation's positive face and H⁺ added on its negative one)", "note": "Its record lists doubts. With the dopants in the middle, the bonds of a face's layer change by 0.49 Å, though the film passes our mark, so the values that count from it include that rearrangement. Its top is the polarisation's negative face.", "r²SCAN+rVV10": -0.975, "r²SCAN": -0.93, "PBEsol": -0.769, "LDA": -0.799, "one-shot HSE06": -0.838}, {"member": "polar orthorhombic (Pca2₁), (111), with 1 × (OH⁻ added on the polarisation's positive face and H⁺ added on its negative one)", "note": "Its record lists doubts. Its top is the polarisation's negative face.", "r²SCAN+rVV10": -1.415, "r²SCAN": -1.356, "PBEsol": -1.263, "LDA": -1.351, "one-shot HSE06": -1.348}], "agreement": {"margin": 0.03, "all methods": {"on_each_member's_sign": {"agree": 2, "disagree": 0}, "on_each_pair's_order": {"agree": 1, "disagree": 0}}, "r²SCAN against r²SCAN+rVV10": {"on_each_member's_sign": {"agree": 2, "disagree": 0}, "on_each_pair's_order": {"agree": 1, "disagree": 0}, "mean_difference": 0.052, "mean_absolute_difference_as_percent_of_the_mean_size": 4.4, "mean_absolute_difference_in_changes_between_members_as_percent_of_their_mean_size": 3.2}, "PBEsol against r²SCAN+rVV10": {"on_each_member's_sign": {"agree": 2, "disagree": 0}, "on_each_pair's_order": {"agree": 1, "disagree": 0}, "mean_difference": 0.179, "mean_absolute_difference_as_percent_of_the_mean_size": 15.0, "mean_absolute_difference_in_changes_between_members_as_percent_of_their_mean_size": 12.3}, "LDA against r²SCAN+rVV10": {"on_each_member's_sign": {"agree": 2, "disagree": 0}, "on_each_pair's_order": {"agree": 1, "disagree": 0}, "mean_difference": 0.12, "mean_absolute_difference_as_percent_of_the_mean_size": 10.0, "mean_absolute_difference_in_changes_between_members_as_percent_of_their_mean_size": 25.5}, "one-shot HSE06 against r²SCAN+rVV10": {"on_each_member's_sign": {"agree": 2, "disagree": 0}, "on_each_pair's_order": {"agree": 1, "disagree": 0}, "mean_difference": 0.102, "mean_absolute_difference_as_percent_of_the_mean_size": 8.5, "mean_absolute_difference_in_changes_between_members_as_percent_of_their_mean_size": 15.9}}}]}